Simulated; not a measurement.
{"formula": "Ag4Se2S", "space_group": "C2/m", "property": "electric field gradients and quadrupole couplings", "method": {"name": "r²SCAN", "program": "dft", "known_error": "In our tests on 74 crystals, 83 quadrupole couplings of various elements lay typically 10% from the measured ones, and within 25% four times in five, though small ones can be far off."}, "notes": ["The gradients are for atoms at rest. Vzz is the tensor's principal value of largest size. A coupling is the size of eQVzz/h, for the isotope's tabulated quadrupole moment Q (Stone, IAEA, INDC(NDS)-0833, 2021). A site's number counts its element's sites in the structure's order.", "The remaining notes are on the crystal's structure and ground state.", "r²SCAN puts Cu's and Ag's filled d levels too high, so such a compound's gap is typically 0.6 to 1.1 eV too narrow, and can close."], "caution": "Some of these results are doubtful; see the notes after them.", "values": {"sites": {"Ag1": {"Vzz_1e21_V_per_m2": 8.84, "asymmetry": 0.55}, "Ag2": {"Vzz_1e21_V_per_m2": 3.26, "asymmetry": 0.74}, "Se": {"Vzz_1e21_V_per_m2": 42.5, "asymmetry": 0.04}, "S": {"Vzz_1e21_V_per_m2": -4.67, "asymmetry": 0.19, "Vzz_axis": "at 55° to its shortest bond (to Ag)", "isotope": "33S", "quadrupole_coupling_size_MHz": 7.84, "highest_NQR_line_MHz": 3.94}}}, "structure": {"cell": {"a": 11.824, "b": 4.251, "c": 7.171, "beta": 125.79}, "sites": [["Ag", "4i", 0.1524, 0, 0.8584], ["Ag", "4i", 0.3538, 0, 0.7615], ["Se", "4i", 0.3709, 0, 0.394], ["S", "2a", 0, 0, 0]], "relaxed_in": "r²SCAN", "starting_structure": "a calculated one from the Alexandria database"}, "ground_state": {"method": "r²SCAN", "program": "dft", "energy_above_hull_meV_per_atom": 64, "magnetic_order": "none"}, "notes_on_the_results": {"notes": ["By Löwdin's projections, S's p orbital along the axis of Vzz holds 1.73 electrons, and the two across it 1.63 each on average. These counts move charge from anions to cations, so they compare only between sites with like neighbours, and to about 0.03 electron. In our tests an imbalance of under 0.2 electron followed the gradient poorly.", "At Ag1, Ag2 and Se, a coarser mesh of k-points may change the gradient by up to a quarter, or by 0.04 × 10²¹ V/m² where it is small."]}, "run_times": {"this_property": ["r²SCAN single point with electric field gradients, 2 runs (7 atoms): 23 s (1,215 k-points) and 55 s (2,880 k-points) on 16 vCPUs (Intel Xeon).", "r²SCAN single point (7 atoms, 672 k-points): 17 s on 16 vCPUs (Intel Xeon).", "Together these used 25 vCPU-minutes."]}}